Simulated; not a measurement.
{"property": "adsorption energy", "adsorbate": "MgCp2", "adsorbate_name": "bis(cyclopentadienyl)magnesium", "adsorbate_formula": "C10H10Mg", "surface": "a free monolayer of MoS₂", "series": ["Adsorption of the compounds MCp2 on a free monolayer of MoS₂, changing the central atom M", "Adsorption of MgCp2 on layered materials, changing the material"], "definition": "The energy of the slab with one adsorbate, less those of the relaxed clean slab and the free adsorbate, so that a negative one means binding. It has no zero-point, thermal or spin–orbit term.", "method": "Plane-wave PAW DFT, with a dipole correction and Gaussian smearing of 0.01 eV, extrapolated to none. r²SCAN+rVV10 relaxed the slabs at a cutoff of 570 eV with a shifted 2×2 mesh. rev-vdW-DF2, RPBE-D3, HSE06-D3 and ωB97M-V are self-consistent single points on those structures, at 510 eV (570 for ωB97M-V). D3 is the dftd3 library's, with zero damping for RPBE and Becke–Johnson damping for HSE06. The free adsorbate is in a box, at Γ, relaxed from a conformer that the learned potential OrbMol chose. The DFT code's cutoffs are the middle of a smooth edge, and its single points have its search for lower electronic states. The slab's runs have no spin, and that with the adsorbate was tested for a magnetic state.", "slab": "The sheet has the bulk crystal's lattice, and one atom is held so that it can't drift. Its cell has 32 S and 16 Mo, and one adsorbate on one side, which is 0.72 per nm².", "search": "The learned potential PET-MAD with D3 and another learned potential proposed poses from 240 starts and 48 further moves. DFT took a few steps in 14 trials, and went on to relax 3. The search was for the whole molecule, and didn't look for its reactions, whose products may lie much lower. A further search with PET-MAD, from 80 more starts, let the molecule's ligands slip on its metal, and DFT's trials include its best whole poses. Starts were put in contact, so a barrier may lie between the gas and a structure here.", "known_errors": "Against 9 measured energies of hydrocarbons, N₂ and CO on graphite or graphene, r²SCAN+rVV10 passed our check. It missed them by 0.01 eV on average (3% of their mean), and changes between like cases by 0.02 eV (7%). The other methods' errors in the energies were 6% in rev-vdW-DF2 and 6% in RPBE-D3. None of those adsorbates had Mg, so this case counts as unchecked. In 76 adsorptions of molecules on silicon and, less often, its oxide and nitride, mostly weak ones, the mean differences from our values corrected to CCSD(T) were 8% (0.05 eV) for r²SCAN+rVV10, 10% for rev-vdW-DF2, 12% for ωB97M-V, 15% for RPBE-D3 and 17% for HSE06-D3. In 70 random cases, two searches that were at least as thorough as this one differed by over 0.05 eV in five (by up to 1.2 eV, or about 50%), and in a sixth only one of them found a minimum with the molecule whole. So a lower structure is missed in a few per cent or more. In 25 cases, 1.3 to 2 times the area moved the energy by 0.02 eV on average (1%), and 0.19 at most. In 27 cases on nine crystalline faces, a slab half as thick again moved it by 0.01 eV on average (1%) and 0.08 at most, but on rutile TiO₂(110) the thickness moved it by up to 0.3 eV (12%).", "adsorption_energy_eV": {"r²SCAN+rVV10": -0.52, "rev-vdW-DF2": -0.5, "RPBE-D3": -0.49, "HSE06-D3": -0.67, "ωB97M-V": -0.62}, "agreement": "The 5 functionals agree on the sign. They span 0.18 eV, or 35% of r²SCAN+rVV10's value.", "log10_of_the_desorption_rate_per_s": {"about": "Only an estimate, which takes the binding energy for the barrier. Its prefactor of 1e16 per second is assumed, and could be off by two or three powers of ten. Each 0.1 eV of error in the energy is about another, and r²SCAN+rVV10 mostly binds too strongly, so the true rate is probably higher, and may lie outside the range. A reaction may come first.", "150 °C": {"r²SCAN+rVV10": 10, "range_over_the_functionals": [8, 10]}, "300 °C": {"r²SCAN+rVV10": 11, "range_over_the_functionals": [10, 12]}}, "in_r²SCAN+rVV10": {"geometry": {"about": "A bond here is a distance within 0.4 Å of the sum of two covalent radii, or 0.3 Å with H.", "binding": "No atom of it is within bonding distance of the surface, and it has no ordinary hydrogen bond.", "pair_that_comes_nearest_to_a_bond_ang": {"adsorbate C to surface S": 3.29}, "height_of_its_lowest_C_over_the_outermost_S_ang": 3.0, "largest_move_in_the_slab_but_for_H_ang": {"S": 0.01}, "shortest_distance_to_its_periodic_images_ang": 8.35}, "parts_of_the_energy_eV": {"straining_the_slab": 0.0, "straining_the_adsorbate": 0.0, "joining_the_two_in_those_shapes": -0.52}, "rVV10's_term_within_the_whole_eV": -0.36, "bader_charges_e": {"net_on_the_adsorbate's_atoms": 0.05}, "dipole_of_the_free_adsorbate_debye": 0.0, "shift_of_the_vacuum_level_on_adsorption_eV": -0.24, "other_relaxed_structures": [{"binding": "No atom of it is within bonding distance of the surface, and it has no ordinary hydrogen bond.", "energy_from_the_same_zero_eV": -0.44}], "structure": {"about": "In Å, from the slab's nearest atom, with z along the outward normal.", "cell_ang": [[12.693, 0.0, 0.0], [-6.346, 10.992, 0.0], [0.0, 0.0, 24.0]], "adsorbate": ["Mg -3.05 0.31 5.06", "C -1.86 -0.01 7.02", "C -3.04 -0.78 7.10", "C -4.15 0.10 7.08", "C -3.65 1.43 6.99", "C -2.23 1.36 6.95", "H -0.85 -0.39 7.02", "H -3.09 -1.86 7.17", "H -5.19 -0.18 7.15", "H -4.24 2.33 6.98", "H -1.56 2.20 6.90", "C -3.76 -0.80 3.13", "C -4.25 0.53 3.07", "C -3.14 1.41 3.00", "C -1.96 0.62 3.02", "C -2.35 -0.74 3.10", "H -4.36 -1.69 3.17", "H -5.29 0.83 3.06", "H -3.18 2.49 2.94", "H -0.95 0.99 2.97", "H -1.68 -1.59 3.12"], "nearest_atoms_of_the_slab": ["S 0.00 0.00 0.00", "S -3.17 0.00 -0.01", "S -1.59 -2.75 0.00", "S -6.34 0.00 0.00", "S -4.76 2.74 0.00", "S -1.58 2.74 0.00", "S -4.75 -2.75 0.00", "S -3.17 5.49 0.01", "S 1.59 2.75 0.00", "S -7.93 2.75 0.00"]}}, "orbital_levels_from_the_vacuum_eV": {"about": "A thin slab's edges differ from a thick crystal's, and may be those of either face. An empty level within 1.2 eV of the vacuum is left out.", "r²SCAN+rVV10": {"clean_slab_over_the_whole_zone": {"highest_filled": -6.16, "lowest_empty": -4.4}, "free_adsorbate": {"highest_filled": -5.53}, "clean_slab_on_the_mesh": {"highest_filled": -6.19, "lowest_empty": -4.34}, "with_the_adsorbate_on_the_mesh": {"highest_filled": -5.79, "lowest_empty": -4.1, "shares_of_those_on_the_adsorbate": [0.95, 0.0]}}, "HSE06": {"clean_slab_over_the_whole_zone": {"highest_filled": -6.38, "lowest_empty": -4.23}, "free_adsorbate": {"highest_filled": -5.96}, "clean_slab_on_the_mesh": {"highest_filled": -6.44, "lowest_empty": -4.16}, "with_the_adsorbate_on_the_mesh": {"highest_filled": -6.18, "lowest_empty": -3.96, "shares_of_those_on_the_adsorbate": [0.78, 0.0]}}}, "runs_below": "They are those on the slab with its adsorbate, and any that ran out of memory. The references' had like inputs, and are left out with their warnings. The first steps were stopped after six on purpose, which the DFT code can call a failure.", "run_times": ["relaxations with a learned potential, and not DFT (69 atoms): 21 s on one shared H100.", "search for poses with the learned potential PET-MAD-S 1.6.0 and D3, 2 runs (69 atoms): 697 to 948 s each on 16 vCPUs (AMD EPYC).", "r²SCAN+rVV10 first steps from several poses in the DFT code, 4 runs (69 atoms): 338 to 1,557 s each on 8 vCPUs (AMD EPYC, Intel Xeon).", "r²SCAN+rVV10 relaxation, 3 runs (69 atoms): 58 to 668 s each on 8 vCPUs (AMD EPYC, Intel Xeon).", "r²SCAN+rVV10 single point, 2 runs (69 atoms): 625 to 824 s each on 8 vCPUs (AMD EPYC).", "rev-vdW-DF2 and RPBE single points (69 atoms): 80 s on 8 vCPUs (AMD EPYC).", "HSE06 single point (69 atoms): 25 s on one H200.", "ωB97M-V single point (69 atoms): 41 s on one H200."]}